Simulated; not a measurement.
{"formula": "Ca2Pd2Sn", "space_group": "C2/c", "property": "plasma frequency and Fermi velocity", "method": {"name": "r²SCAN", "program": "The DFT code and BoltzTraP2 26.3.1", "known_error": "In our tests on 28 metals, its plasma frequencies missed the measured ones by 13% in the median and were mostly too high, most of all in the magnets Fe and FeSn, at 1.7 and 2.6 times the measured."}, "notes": ["BoltzTraP2 interpolated the bands from 5612 irreducible k-points. The sums over the Fermi surface are at 300 K, without spin–orbit coupling. The plasma frequency is Drude's, unscreened. All electrons are taken to have one mean free path λ, which isn't calculated. Correlations that make electrons heavier are left out."], "caution": "The crystal's structure or ground state is in some doubt; see the notes after the results.", "values": {"plasma_frequency_eV": 3.41, "rms_fermi_velocity_1e5_m_per_s": 3.96, "resistivity_times_mean_free_path_1e-16_ohm_m2": 18.8, "lowest_plasma_frequency_eV": 2.68, "highest_plasma_frequency_eV": 4.46, "resistivity_times_mean_free_path_along_best_axis_1e-16_ohm_m2": 12.5, "resistivity_times_mean_free_path_along_worst_axis_1e-16_ohm_m2": 26.1}, "structure": {"cell": {"a": 10.001, "b": 5.687, "c": 8.258, "beta": 103.51}, "sites": [["Ca", "8f", 0.15, 0.1465, 0.1497], ["Pd", "8f", 0.131, 0.3654, 0.4973], ["Sn", "4e", 0, 0.6527, 0.25]], "relaxed_in": "r²SCAN", "starting_structure": "a calculated one, made by putting other elements into a structure from the Materials Project or the Crystallography Open Database and relaxing it with the learned potential PET-OMat"}, "ground_state": {"method": "r²SCAN", "program": "dft", "energy_above_hull_meV_per_atom": 0, "magnetic_order": "none"}, "notes_on_the_results": {"notes": ["The plasma frequency is 4.46 eV at 3° from c, 2.82 along b and 2.68 at 3° from the normal to the bc plane, with a root mean square of 3.41. On their own k-mesh, these sums have 0.65 states per eV and atom at the Fermi level.", "The resistivity times λ is 12.5 × 10⁻¹⁶ Ω m² at 6° from c, 24.4 along b and 26.1 at 6° from the normal to the bc plane, with a harmonic mean of 18.8.", "The remaining notes are on the crystal's structure and ground state.", "Learned potentials relaxed some other structures of this formula and put them higher, and DFT didn't calculate them, so one may still be lower."]}, "run_times": {"this_property": ["r²SCAN single point with band energies, 13 runs (10 atoms, 200 k-points): from 17 s (bands at 93 k-points) to 49 s (bands at 1,403 k-points) on 16 vCPUs (AMD EPYC), summing to 7.0 min.", "BoltzTraP2, band interpolation and Boltzmann transport, 4 runs (10 atoms, 4 bands): from 3 s (93 irreducible k-points) to 17 s (1,800 irreducible k-points) on 4 vCPUs (AMD EPYC), summing to 27 s.", "BoltzTraP2, band interpolation and Boltzmann transport (10 atoms, 4 bands, 5,612 irreducible k-points): 1.9 min on 32 vCPUs (AMD EPYC).", "Together these used 2.9 vCPU-hours."]}}